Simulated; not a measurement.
{"formula": "Ag3AsS4", "space_group": "Pmn2_1", "property": "band gap", "method": {"name": "HSE06, without phonons or spin–orbit coupling, but for the values that name the coupling", "program": "dft", "known_error": "In our tests on 80 compounds of Cu or Ag, HSE06 missed the measured gap by 0.35 eV on average, and was usually too narrow."}, "values": {"band_gap_eV": 1.57, "gap_type": "direct", "valence_top_at": "Γ", "conduction_bottom_at": "Γ", "least_direct_gap_eV": 1.57, "band_gap_with_spin_orbit_eV": 1.56}, "structure": {"cell": {"a": 7.818, "b": 6.987, "c": 6.613}, "sites": [["Ag", "2a", 0, 0.1499, 0], ["Ag", "4b", 0.2326, 0.3091, 0.4593], ["As", "2a", 0, 0.8141, 0.4786], ["S", "2a", 0, 0.1026, 0.6098], ["S", "2a", 0, 0.8133, 0.1478], ["S", "4b", 0.2293, 0.6589, 0.5833]], "relaxed_in": "r²SCAN", "starting_structure": "a measured one from the Crystallography Open Database"}, "ground_state": {"method": "r²SCAN", "program": "dft", "energy_above_hull_meV_per_atom": 0, "band_gap_eV": 0.85, "magnetic_order": "none"}, "notes_on_the_results": {"notes": ["The gap with spin–orbit coupling is HSE06's, less the 0.01 eV that the coupling takes from the gap in r²SCAN on this structure."]}, "run_times": {"this_property": ["HSE06 single point with band energies (16 atoms, 54 k-points, bands at 2 k-points): 4.3 min on 16 vCPUs (AMD EPYC).", "r²SCAN+SOC single point with band energies (16 atoms, 48 k-points, with a search for the band edges): 12 min on 16 vCPUs (AMD EPYC).", "Together these used 4.4 vCPU-hours.", "Of these, the runs added for a study of the band edges with spin–orbit coupling used 3.2 vCPU-hours."]}}